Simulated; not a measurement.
{"material": "amorphous Nd₂Ti₂O₇ on monolayer WSe₂", "family": "amorphous insulators on monolayer channels", "design": {"channel": "WSe2", "host": "Ti", "guest": "Nd", "share": 0.5, "nitrogen": 0}, "what": "one periodic stack of amorphous Nd₂Ti₂O₇ and monolayer WSe₂, with two interfaces", "formula": "Nd22Ti22W12H8O81Se24", "method": "A stack is periodic, with one perfect trigonal prismatic sheet of 12 formula units between the two faces of a film of the insulator. The film was melted and quenched alone by the learned potential PET-MAD, with every mass set to 25 u, and four hydrogens on each face, which extra anions balance (two H₂O in an oxide). Restraints kept it within 21 Å, the anions apart, and each hydrogen on an anion near its face. That potential, with D3's dispersion, laid the sheet on the film and set the stack's height. Then r²SCAN+rVV10 relaxed its atoms for up to about eight steps at Γ, and r²SCAN at one other k-point lined up the sheet and the film's middle by the potentials at their atoms. The insulator's edges are medians over 6 cells of the glass alone, which PET-MAD quenched and r²SCAN relaxed. They are from PBE0 with 1/ε∞ of exact exchange, in one snapshot of PET-MAD's zero-point and 300 K vibrations. The sheet is cut from the 2H crystal, as r²SCAN+rVV10 relaxes that. Its edges are the free sheet's in HSE06, each moved as spin–orbit coupling moves r²SCAN's. The code is our DFT code, but for the crystal, the spin–orbit shifts and the glass's ε∞, which are VASP's.", "check_against_measurements": {"summary": "This method failed its check, against 20 barriers for holes by photoemission on MoS₂ and WS₂ of one or more layers. A change of insulator was 1.31 eV off (root mean square), where 0.5 was allowed and predicting no change gives 1.28. The values were 1.0 eV off, and the worst, one each of TiO₂ and ZnO, 2.5 eV. Three changes of channel on silica were 0.95 eV off, against 0.57. Six conduction edges by internal photoemission were from 0.4 eV too low to 1.4 eV too high. These figures are from before hydrogen was tethered to the anions in the melt. The channel's gap, which the barrier for electrons subtracts, is unchecked, as are the density, the permittivity and the bonds.", "properties": {}}, "known_limit": "Where our DFT code holds a lanthanide's 4f shell in the core, it uses pslibrary's PAW files with an added f projector. That projector was set by agreement with VASP, so a repeat in VASP isn't wholly independent.", "caveats": ["The barriers rest on the dipoles of the film's faces, which the potential and the assumed amount of hydrogen set, and the standard errors leave that out. The potential feels no long-range field, and nothing keeps a film unpolarised. So a stack's barriers are for the film's middle, between faces whose own can differ by 2 eV. An insulator that is grown on a sheet may meet it quite differently, and its screening of the sheet's gap isn't included.", "A stack has a gap if r²SCAN gives it over 0.3 eV at its one k-point. The others are averaged in, and the mean is unsound if they are the majority.", "The learned potential treated Nd as La. DFT has Nd with its 4f shell in the core, so the edges leave out any 4f levels.", "By our own rule, a cell is partly crystallised if its cations' strongest Bragg peak is over half a perfect crystal's. Glassy ones have 0.15 to 0.4 of it, and some lie between.", "The hybrid's gaps of these glasses can miss those of real films by about 2 eV either way. Silica's is 9.9 eV against a measured 8.9 (Afanas'ev and Stesmans, 2000).", "The quick quench leaves defects in some films, such as molecules of water, or silicon with under four anions."], "this_stack": {"electron_barrier_ev": 1.445, "hole_barrier_ev": 1.991, "r2scan_gap_at_one_k_point_ev": 2.244}, "mean_of_all_stacks": {"electron_barrier_ev": 1.732, "hole_barrier_ev": 1.704, "percent_with_a_gap": 100.0}, "partly_crystallised": false, "strongest_bragg_peak_of_the_cations": 0.199, "closest_pair_across_without_hydrogen": {"atoms": "Se–O", "angstrom": 3.08}, "hydrogens_on_no_anion": 0, "oxygens_with_two_or_more_hydrogens": 1, "quench_ps": 13.8, "structure_from_learned_potential": {"lattice_angstrom": [[11.424, 0.0, 0.0], [-5.712, 9.894, 0.0], [0.0, 0.0, 24.11]], "sites_fractional": [["W", 0.1532, 0.6882, 0.0708], ["Se", 0.8222, 0.3542, 0.0012], ["Se", 0.8179, 0.355, 0.1388], ["W", 0.3193, 0.0211, 0.07], ["Se", 0.9884, 0.689, 0.0007], ["Se", 0.9846, 0.6892, 0.1383], ["W", 0.1559, 0.1881, 0.0702], ["Se", 0.8201, 0.858, 0.0009], ["Se", 0.8205, 0.8563, 0.1379], ["W", 0.3196, 0.5201, 0.071], ["Se", 0.9888, 0.1901, 0.0032], ["Se", 0.9875, 0.1877, 0.1388], ["W", 0.4864, 0.8555, 0.0698], ["Se", 0.1529, 0.5206, 0.0029], ["Se", 0.1538, 0.5225, 0.1404], ["W", 0.4848, 0.3535, 0.0688], ["Se", 0.1542, 0.0217, 0.0004], ["Se", 0.1531, 0.0205, 0.1392], ["W", 0.6536, 0.6907, 0.0689], ["Se", 0.3191, 0.3547, 0.0004], ["Se", 0.3213, 0.3539, 0.139], ["W", 0.8188, 0.0222, 0.0699], ["Se", 0.4837, 0.6865, 0.0011], ["Se", 0.4887, 0.6901, 0.1386], ["W", 0.6527, 0.1879, 0.0692], ["Se", 0.3188, 0.8538, 0.0012], ["Se", 0.3202, 0.8552, 0.1396], ["W", 0.8209, 0.5218, 0.0691], ["Se", 0.4854, 0.1865, 0.0002], ["Se", 0.487, 0.1891, 0.1383], ["W", 0.9874, 0.8565, 0.0692], ["Se", 0.6535, 0.5224, 0.0006], ["Se", 0.6526, 0.5226, 0.1363], ["W", 0.9872, 0.3562, 0.0714], ["Se", 0.6532, 0.0217, 0.0004], ["Se", 0.6521, 0.0222, 0.1385], ["Ti", 0.1004, 0.293, 0.4689], ["O", 0.9483, 0.5559, 0.2615], ["O", 0.2149, 0.841, 0.4445], ["O", 0.2773, 0.0862, 0.3796], ["O", 0.7803, 0.3389, 0.3498], ["O", 0.2286, 0.4783, 0.481], ["O", 0.2526, 0.147, 0.7914], ["Nd", 0.3509, 0.9515, 0.6703], ["Nd", 0.6888, 0.355, 0.6968], ["O", 0.5413, 0.9225, 0.6972], ["Nd", 0.7118, 0.6657, 0.4134], ["Nd", 0.5671, 0.8877, 0.5466], ["Nd", 0.9586, 0.1648, 0.3413], ["O", 0.3229, 0.1408, 0.6164], ["O", 0.7294, 0.7021, 0.2494], ["O", 0.0527, 0.4271, 0.646], ["O", 0.6783, 0.6746, 0.8082], ["O", 0.229, 0.7159, 0.65], ["O", 0.4976, 0.0055, 0.4696], ["Nd", 0.8098, 0.5601, 0.553], ["Ti", 0.3828, 0.8433, 0.4368], ["O", 0.5022, 0.1131, 0.743], ["O", 0.6713, 0.4269, 0.254], ["O", 0.6556, 0.5021, 0.4799], ["Ti", 0.1294, 0.9688, 0.7874], ["O", 0.6634, 0.3406, 0.8887], ["O", 0.9055, 0.8, 0.8914], ["O", 0.0252, 0.243, 0.7244], ["Ti", 0.9096, 0.3381, 0.5805], ["O", 0.4466, 0.5013, 0.4233], ["Ti", 0.4877, 0.4426, 0.5145], ["O", 0.9768, 0.3043, 0.428], ["Nd", 0.7185, 0.2122, 0.442], ["O", 0.9908, 0.5653, 0.715], ["O", 0.4338, 0.4347, 0.8137], ["O", 0.7104, 0.8264, 0.6854], ["O", 0.0166, 0.9139, 0.4054], ["O", 0.791, 0.9121, 0.3894], ["Ti", 0.0512, 0.6104, 0.6394], ["Ti", 0.6168, 0.3405, 0.3274], ["O", 0.8381, 0.3691, 0.5135], ["O", 0.6521, 0.4196, 0.7853], ["O", 0.4649, 0.6057, 0.7333], ["Ti", 0.5749, 0.7143, 0.2681], ["O", 0.4648, 0.3534, 0.6985], ["O", 0.0668, 0.5602, 0.5609], ["Ti", 0.6276, 0.9019, 0.3604], ["Nd", 0.9024, 0.7945, 0.6919], ["Nd", 0.801, 0.2678, 0.845], ["O", 0.8343, 0.431, 0.6207], ["O", 0.3949, 0.8165, 0.7905], ["Ti", 0.4167, 0.0625, 0.34], ["O", 0.4412, 0.9138, 0.3588], ["Nd", 0.3654, 0.0709, 0.5249], ["O", 0.57, 0.6883, 0.3412], ["O", 0.1473, 0.8768, 0.7292], ["O", 0.936, 0.5115, 0.8433], ["Ti", 0.8308, 0.6328, 0.2785], ["O", 0.7428, 0.5476, 0.3422], ["O", 0.9767, 0.7872, 0.3043], ["O", 0.2963, 0.6522, 0.3963], ["O", 0.254, 0.9411, 0.3008], ["O", 0.1651, 0.4901, 0.7665], ["O", 0.7083, 0.5764, 0.699], ["O", 0.1415, 0.8742, 0.843], ["O", 0.4135, 0.269, 0.474], ["O", 0.2522, 0.3411, 0.6488], ["O", 0.7151, 0.0198, 0.7864], ["Nd", 0.2281, 0.7268, 0.3039], ["O", 0.7598, 0.0403, 0.4912], ["O", 0.4725, 0.7133, 0.6173], ["O", 0.4922, 0.6112, 0.5198], ["O", 0.4644, 0.5161, 0.2485], ["O", 0.0474, 0.3026, 0.5447], ["O", 0.2057, 0.2837, 0.4009], ["O", 0.1332, 0.9578, 0.528], ["Ti", 0.5906, 0.5381, 0.7576], ["O", 0.9587, 0.9396, 0.7751], ["Ti", 0.3971, 0.3226, 0.6274], ["O", 0.3465, 0.739, 0.5016], ["O", 0.5218, 0.1745, 0.2874], ["Ti", 0.3606, 0.2644, 0.4022], ["Nd", 0.0922, 0.125, 0.5835], ["Ti", 0.859, 0.9741, 0.462], ["O", 0.5606, 0.4193, 0.5822], ["Nd", 0.1367, 0.6823, 0.798], ["Nd", 0.3255, 0.4805, 0.3283], ["Ti", 0.5336, 0.7584, 0.6866], ["O", 0.0737, 0.0722, 0.3023], ["O", 0.8061, 0.1743, 0.6093], ["Nd", 0.2529, 0.3326, 0.7466], ["O", 0.559, 0.0835, 0.846], ["Nd", 0.8122, 0.9196, 0.847], ["O", 0.457, 0.3604, 0.3401], ["Ti", 0.4008, 0.616, 0.4549], ["O", 0.6435, 0.8999, 0.283], ["O", 0.4601, 0.9908, 0.5851], ["O", 0.9626, 0.0024, 0.6493], ["Ti", 0.1038, 0.9538, 0.3342], ["O", 0.5885, 0.8287, 0.8832], ["Nd", 0.4252, 0.6416, 0.8326], ["Ti", 0.0147, 0.4007, 0.7225], ["O", 0.3194, 0.3474, 0.5523], ["Nd", 0.2584, 0.5228, 0.5859], ["Nd", 0.817, 0.0697, 0.6951], ["Nd", 0.7794, 0.562, 0.8685], ["Nd", 0.079, 0.5684, 0.4619], ["O", 0.0697, 0.393, 0.3091], ["Nd", 0.4721, 0.2321, 0.8322], ["O", 0.9752, 0.7139, 0.6188], ["O", 0.825, 0.151, 0.2574], ["Ti", 0.5388, 0.9898, 0.782], ["O", 0.7197, 0.0804, 0.3682], ["O", 0.5325, 0.2136, 0.3896], ["O", 0.8315, 0.296, 0.7451], ["O", 0.0396, 0.5881, 0.3665], ["O", 0.9471, 0.6753, 0.4732], ["Ti", 0.0628, 0.8538, 0.4665], ["Ti", 0.9477, 0.4539, 0.3193], ["O", 0.8235, 0.8246, 0.496], ["O", 0.3789, 0.6737, 0.2731], ["O", 0.0344, 0.1091, 0.4806], ["O", 0.9207, 0.1559, 0.8743], ["O", 0.5403, 0.8039, 0.4332], ["O", 0.2402, 0.6293, 0.8764], ["H", 0.7442, 0.0588, 0.2603], ["H", 0.6676, 0.3694, 0.2241], ["H", 0.5198, 0.4738, 0.2467], ["H", 0.8657, 0.1575, 0.2213], ["H", 0.5589, 0.8921, 0.8927], ["H", 0.174, 0.5708, 0.9029], ["H", 0.0015, 0.8335, 0.8827], ["H", 0.9812, 0.1864, 0.9057]]}, "structure_after_r2scan": {"lattice_angstrom": [[11.424, 0.0, 0.0], [-5.712, 9.894, 0.0], [0.0, 0.0, 24.11]], "sites_fractional": [["W", 0.1355, 0.7012, 0.0726], ["Se", 0.8039, 0.3672, 0.0017], ["Se", 0.8007, 0.368, 0.1401], ["W", 0.3016, 0.0343, 0.0717], ["Se", 0.971, 0.7024, 0.0024], ["Se", 0.9659, 0.7009, 0.1407], ["W", 0.1374, 0.2011, 0.0715], ["Se", 0.802, 0.8709, 0.0015], ["Se", 0.8012, 0.8686, 0.1407], ["W", 0.3011, 0.5335, 0.0725], ["Se", 0.97, 0.2029, 0.0039], ["Se", 0.97, 0.2013, 0.1402], ["W", 0.4685, 0.869, 0.0719], ["Se", 0.1352, 0.5351, 0.0033], ["Se", 0.1359, 0.5351, 0.1425], ["W", 0.4683, 0.3675, 0.0699], ["Se", 0.1355, 0.0344, 0.0019], ["Se", 0.1346, 0.0336, 0.141], ["W", 0.6367, 0.7029, 0.0703], ["Se", 0.3011, 0.3687, 0.0016], ["Se", 0.3033, 0.3667, 0.1409], ["W", 0.8004, 0.0345, 0.0716], ["Se", 0.466, 0.7004, 0.003], ["Se", 0.4712, 0.7024, 0.1404], ["W", 0.6345, 0.2013, 0.0706], ["Se", 0.3012, 0.867, 0.0026], ["Se", 0.3024, 0.8686, 0.1417], ["W", 0.8021, 0.5343, 0.0702], ["Se", 0.4669, 0.1992, 0.0011], ["Se", 0.4689, 0.2027, 0.1403], ["W", 0.9675, 0.8686, 0.071], ["Se", 0.6359, 0.5355, 0.0003], ["Se", 0.6349, 0.5346, 0.1383], ["W", 0.9697, 0.37, 0.0725], ["Se", 0.6343, 0.0342, 0.0017], ["Se", 0.6348, 0.0363, 0.141], ["Ti", 0.104, 0.3088, 0.4684], ["O", 0.9596, 0.548, 0.2682], ["O", 0.2708, 0.8626, 0.447], ["O", 0.296, 0.1038, 0.3767], ["O", 0.7958, 0.3422, 0.3544], ["O", 0.2429, 0.4894, 0.4869], ["O", 0.2428, 0.1325, 0.7887], ["Nd", 0.3399, 0.9418, 0.6683], ["Nd", 0.6878, 0.3442, 0.6947], ["O", 0.5425, 0.9224, 0.6806], ["Nd", 0.6988, 0.6557, 0.4123], ["Nd", 0.5758, 0.9185, 0.5646], ["Nd", 0.9929, 0.173, 0.3496], ["O", 0.3169, 0.1357, 0.6121], ["O", 0.7322, 0.6947, 0.2503], ["O", 0.057, 0.4109, 0.6481], ["O", 0.6723, 0.6626, 0.8033], ["O", 0.2295, 0.7064, 0.6492], ["O", 0.5315, 0.0272, 0.4761], ["Nd", 0.8217, 0.5364, 0.5509], ["Ti", 0.4318, 0.8686, 0.4396], ["O", 0.5, 0.1086, 0.7332], ["O", 0.6831, 0.4316, 0.2566], ["O", 0.6718, 0.4922, 0.4778], ["Ti", 0.1123, 0.9537, 0.7836], ["O", 0.6495, 0.3307, 0.8848], ["O", 0.8772, 0.7803, 0.8936], ["O", 0.0236, 0.2291, 0.7309], ["Ti", 0.9058, 0.3178, 0.5838], ["O", 0.4528, 0.4998, 0.4257], ["Ti", 0.5092, 0.4406, 0.5156], ["O", 0.9968, 0.3497, 0.4329], ["Nd", 0.7336, 0.2232, 0.4425], ["O", 0.9964, 0.5537, 0.716], ["O", 0.4279, 0.4246, 0.8083], ["O", 0.7108, 0.8207, 0.6743], ["O", 0.0474, 0.8911, 0.4007], ["O", 0.8022, 0.8846, 0.3764], ["Ti", 0.0506, 0.5977, 0.6396], ["Ti", 0.6351, 0.3498, 0.3315], ["O", 0.8184, 0.3376, 0.5233], ["O", 0.6523, 0.4107, 0.7809], ["O", 0.4657, 0.5991, 0.7265], ["Ti", 0.5771, 0.7054, 0.265], ["O", 0.4666, 0.3477, 0.697], ["O", 0.064, 0.5411, 0.5616], ["Ti", 0.6483, 0.8903, 0.3558], ["Nd", 0.9002, 0.7892, 0.6858], ["Nd", 0.7908, 0.2626, 0.8422], ["O", 0.8445, 0.4203, 0.625], ["O", 0.3849, 0.8096, 0.7766], ["Ti", 0.4348, 0.0717, 0.3426], ["O", 0.4803, 0.9329, 0.3618], ["Nd", 0.351, 0.0523, 0.5134], ["O", 0.5717, 0.6886, 0.3403], ["O", 0.1348, 0.8675, 0.7239], ["O", 0.9315, 0.5019, 0.8394], ["Ti", 0.8444, 0.6333, 0.2792], ["O", 0.7639, 0.5577, 0.3452], ["O", 0.996, 0.7922, 0.2943], ["O", 0.3266, 0.6622, 0.3985], ["O", 0.2762, 0.9421, 0.3041], ["O", 0.1737, 0.4803, 0.7656], ["O", 0.7142, 0.5695, 0.696], ["O", 0.1134, 0.8481, 0.8371], ["O", 0.4154, 0.2652, 0.4767], ["O", 0.2483, 0.3269, 0.6472], ["O", 0.6941, 0.9797, 0.7768], ["Nd", 0.2571, 0.7364, 0.3166], ["O", 0.7629, 0.041, 0.5063], ["O", 0.4696, 0.7005, 0.6126], ["O", 0.5326, 0.6165, 0.5176], ["O", 0.4663, 0.5085, 0.2512], ["O", 0.0483, 0.2854, 0.5446], ["O", 0.2166, 0.2955, 0.4017], ["O", 0.1254, 0.9856, 0.5222], ["Ti", 0.5894, 0.5302, 0.7507], ["O", 0.9394, 0.9202, 0.7711], ["Ti", 0.4021, 0.3164, 0.6242], ["O", 0.3844, 0.7509, 0.5051], ["O", 0.5372, 0.1849, 0.2902], ["Ti", 0.3732, 0.2767, 0.404], ["Nd", 0.106, 0.1317, 0.5857], ["Ti", 0.8216, 0.9802, 0.452], ["O", 0.5749, 0.4075, 0.5829], ["Nd", 0.1308, 0.6721, 0.7947], ["Nd", 0.3404, 0.4901, 0.334], ["Ti", 0.5335, 0.7544, 0.6803], ["O", 0.09, 0.0763, 0.3035], ["O", 0.7964, 0.1554, 0.6154], ["Nd", 0.253, 0.3201, 0.7427], ["O", 0.5577, 0.0789, 0.8354], ["Nd", 0.7896, 0.8954, 0.8432], ["O", 0.4825, 0.3775, 0.3448], ["Ti", 0.4243, 0.6267, 0.4629], ["O", 0.6522, 0.8969, 0.2798], ["O", 0.4301, 0.984, 0.5833], ["O", 0.9715, 0.001, 0.6492], ["Ti", 0.1194, 0.9512, 0.3306], ["O", 0.569, 0.7941, 0.8774], ["Nd", 0.4113, 0.6247, 0.8208], ["Ti", 0.0157, 0.3877, 0.7242], ["O", 0.3397, 0.3642, 0.5552], ["Nd", 0.2562, 0.5121, 0.5885], ["Nd", 0.8244, 0.058, 0.6959], ["Nd", 0.7701, 0.5488, 0.8612], ["Nd", 0.1335, 0.6208, 0.4647], ["O", 0.0925, 0.3992, 0.3172], ["Nd", 0.4706, 0.2269, 0.8206], ["O", 0.9732, 0.6986, 0.6181], ["O", 0.8445, 0.1477, 0.271], ["Ti", 0.534, 0.9812, 0.7731], ["O", 0.7667, 0.0703, 0.3913], ["O", 0.5509, 0.2205, 0.3929], ["O", 0.8257, 0.2806, 0.7441], ["O", 0.0654, 0.6042, 0.3726], ["O", 0.9793, 0.6925, 0.4873], ["Ti", 0.01, 0.8596, 0.4729], ["Ti", 0.9705, 0.461, 0.3283], ["O", 0.8362, 0.8321, 0.4821], ["O", 0.3855, 0.6709, 0.2725], ["O", 0.001, 0.1109, 0.4507], ["O", 0.8762, 0.1242, 0.8743], ["O", 0.5783, 0.8107, 0.4333], ["O", 0.24, 0.6254, 0.8697], ["H", 0.7642, 0.0543, 0.27], ["H", 0.6771, 0.3701, 0.228], ["H", 0.5246, 0.4689, 0.2505], ["H", 0.8847, 0.1648, 0.2343], ["H", 0.539, 0.8509, 0.8947], ["H", 0.1715, 0.5636, 0.895], ["H", 0.9724, 0.8137, 0.8848], ["H", 0.9379, 0.1572, 0.9053]]}, "definitions": "The barrier for holes is the channel's valence edge less the insulator's, and that for electrons is the insulator's conduction edge less the channel's. By our own rule, the glass's valence edge passes over one filled level for every 20 anions, which in oxides usually puts it 0.2 to 0.7 eV under the highest, and with nitrogen can put it further. Its conduction edge passes over up to as many empty levels that are spread over fewer than ten atoms.", "run_times": ["r²SCAN and HSE06 on the channel in our DFT code, 2 runs (3 to 12 atoms): 24 to 45 s each on 16 vCPUs (AMD EPYC, Intel Xeon).", "melt, quench and vibrations of the glass with PET-MAD, 6 runs (99 atoms): 1,005 to 1,833 s each on 4 vCPUs (AMD EPYC, Intel Xeon).", "r²SCAN relaxation of the glass in our DFT code, 6 runs (99 atoms): 163 to 929 s each on 16 vCPUs (AMD EPYC, Intel Xeon).", "levels of the glass in our DFT code, once with HSE06 and twice with dielectric-dependent PBE0, 6 runs (99 atoms): 254 to 757 s each on 16 vCPUs (AMD EPYC, Intel Xeon).", "melt and quench of the film with PET-MAD, 16 runs (133 atoms): 672 to 4,160 s each on 4 vCPUs (AMD EPYC, Intel Xeon).", "relaxation of the sheet on the film with PET-MAD and D3, 16 runs (169 atoms): 341 to 634 s each on 4 vCPUs (AMD EPYC, Intel Xeon).", "r²SCAN+rVV10 relaxation of the stack in our DFT code, 16 runs (169 atoms): 128 to 305 s each on 16 vCPUs (AMD EPYC, Intel Xeon)."]}